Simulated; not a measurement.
{"formula": "RbKCdI4", "space_group": "P2_1/m", "property": "relaxed structure and formation energy", "method": {"name": "r²SCAN+rVV10", "program": "our DFT code"}, "notes": ["A learned potential took the relaxation's first steps, and DFT finished it. No distortion of lower symmetry was looked for, except any that an order of spins or orbitals brings, so the crystal may be unstable against one.", "The values with spin–orbit coupling rest on a further run, with no atom moved. All the others leave it out. In our tests on six compounds, our DFT code and VASP differed by 0.01 eV per atom on average in the coupling's effect on the formation energy.", "The hull is built from a list of measured and predicted phases of these elements, in the same method. Most of those were relaxed by a learned potential and then loosely by DFT, which in a few left the potential's cell as it was.", "A label such as I1 counts that element's sites, in the structure's order.", "The formation energy is relative to bcc Rb, bcc K, hcp Cd and solid I₂.", "Our list of phases has no other structure of this formula, so none was compared.", "The gap of a halide in r²SCAN+rVV10 is typically 25 to 35% too narrow, by our tests.", "With spin–orbit coupling a gap in r²SCAN+rVV10 is usually too narrow, so it needn't be nearer the real one than the gap without."], "values": {"formation_energy_eV_per_atom": -1.276, "energy_above_hull_meV_per_atom": 15, "cohesive_energy_eV_per_atom": 2.55, "band_gap_eV": 3.29, "gap_is_direct": true, "least_direct_gap_eV": 3.29, "density_g_per_cm3": 4.08, "volume_Å3_per_atom": 43.33, "magnetic_order": "none", "formation_energy_with_spin_orbit_eV_per_atom": -1.262, "band_gap_with_spin_orbit_eV": 3.08, "least_direct_gap_with_spin_orbit_eV": 3.08, "dimensions_of_bonding": 3, "is_polar": false, "nearest_neighbours_Å": {"Cd–I": 2.78, "K–I": 3.51, "Rb–I": 3.6}, "neighbours": {"Rb": "8 I (6 at 3.60 to 3.72 and 2 at 4.30 Å) [1 more I at 4.97 Å]", "K": "6 I at 3.51 to 3.59 Å [KI₆ trigonal prism]", "Cd": "4 I (2 at 2.78 and 2 at 2.80 Å) [CdI₄ tetrahedron, angles 99 to 115°]", "I1": "1 Cd at 2.78 Å, 1 K at 3.51 Å and 1 Rb at 3.60 Å", "I2": "1 Cd at 2.78 Å, 1 K at 3.56 Å and 3 Rb (1 at 3.65 and 2 at 4.30 Å)", "I3": "1 Cd at 2.80 Å, 2 K at 3.57 and 3.59 Å and 2 Rb at 3.71 and 3.72 Å"}, "lowest_mixture_of_other_formulas": [{"formula": "RbCdI3", "space_group": "Pnma", "share_of_atoms": 0.714, "formation_energy_eV_per_atom": -1.129, "structure_is_by_analogy": true}, {"formula": "KI", "space_group": "Fm-3m", "share_of_atoms": 0.286, "formation_energy_eV_per_atom": -1.693, "structure_is_from": "the Materials Project"}], "energy_above_that_mixture_meV_per_atom": 15}, "structure": {"cell": {"a": 8.012, "b": 8.165, "c": 9.72, "beta": 107.47}, "sites": [["Rb", "2e", 0.2369, 0.25, 0.0565], ["K", "2e", 0.2332, 0.25, 0.5603], ["Cd", "2e", 0.7731, 0.25, 0.6871], ["I", "2e", 0.5709, 0.25, 0.3999], ["I", "2e", 0.5866, 0.25, 0.8867], ["I", "4f", 0.0115, 0.5108, 0.7437]], "relaxed_in": "r²SCAN+rVV10", "before_relaxation": {"source": "a calculated one from the Alexandria database", "space_group": "P2_1/m", "cell": {"a": 8.314, "b": 8.425, "c": 10.06, "beta": 107.53}, "sites": [["Rb", "2e", 0.2433, 0.25, 0.0586], ["K", "2e", 0.229, 0.25, 0.5586], ["Cd", "2e", 0.7691, 0.25, 0.6876], ["I", "2e", 0.5684, 0.25, 0.4083], ["I", "2e", 0.5779, 0.25, 0.8758], ["I", "4f", 0.0015, 0.5067, 0.7446]]}}, "notes_on_the_results": {"notes": ["No moments survive from a start with parallel spins.", "The band gap is direct, at Γ."], "on_the_method": {"known_error": "On compounds with a large volume per atom in our tests, it missed measured formation enthalpies by 0.06 eV per atom and volumes by 1.7% on average. Its competing phases and elements may have used any of our builds. Put on one zero, their energies agreed within 0.13 meV per atom in nine of ten, but about one magnetic run in fifty ended in another state."}}, "run_times": {"relaxation_and_ground_state": ["The learned potential PET-MAD, first guess at the structure, which DFT may not use (14 atoms): 14 s on 4 vCPUs (AMD EPYC).", "Our DFT code, r²SCAN+rVV10 single point, 2 runs (14 atoms): 11 s (12 k-points) and 33 s (16 k-points, spin-polarised) on 4 vCPUs (Intel Xeon).", "Our DFT code, r²SCAN+rVV10 relaxation, 2 runs (14 atoms): 7 s (72 k-points, 2 steps) and 8 s (16 k-points, 7 steps) on 16 vCPUs (AMD EPYC).", "Our DFT code, r²SCAN+rVV10 single point with band energies (14 atoms, 3×3×3 k-mesh, bands at 68 k-points): 10 s on 16 vCPUs (AMD EPYC).", "Our DFT code, r²SCAN+rVV10 single point with band energies (14 atoms, 3×3×3 k-mesh, bands at 5 k-points): 25 s on 4 vCPUs (Intel Xeon).", "Our DFT code, r²SCAN+rVV10+SOC single point with band energies, 2 runs (14 atoms, 12 k-points): 12 s (bands at 12 k-points) and 53 s (with a search for the band edges over many further k-points) on 16 vCPUs.", "Together these used 30 vCPU-minutes."]}}